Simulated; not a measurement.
{"film": "amorphous Sn–Zn oxide (Sn:Zn = 2:1)", "defect": "one added H", "series": "Added H atoms in amorphous Sn–Zn oxide (Sn:Zn = 2:1), from site to site", "method": "Plane-wave PAW DFT in our DFT code, at the one k-point (¼, ¼, ¼) and at the film's own fixed lattice. r²SCAN found the structures, with the middle of a smooth cutoff at 330 eV in the searches and then at 540 eV. HSE06, DD-PBE0 and HISS are single points at those structures, at 510 eV. DD-PBE0 has 1/ε∞ = 0.261 of exact exchange, by the film's calculated ε∞, and HISS is a double range-separated hybrid. An even number of electrons was relaxed without spin, and then tested for a lower magnetic state in r²SCAN, but in the hybrids only at saddles with a narrow gap. \"HSE06, relaxed\" is no single point, but has each structure converged again in HSE06. At each charge DFT relaxed starting structures about the site, and for a full shell that stayed there a learned potential proposed more. The lowest form at the site was taken, which needn't be the lowest in the cell. Where hops were searched, it then settled, step by step, into any lower minimum that it reaches with its electrons kept, either over less than 0.2 eV or, if that minimum is no hop away, by a way no higher than its lowest hop. Values are for the settled form unless they say otherwise. H was searched throughout one sphere, of radius 3.5 Å about an O, so its forms lie at different places. At +1 it's a hydroxyl. At −1 it was searched as H⁻ on metal, and separately as a hydroxyl beside two electrons that metals trap within 4.2 Å of the H, and a level takes the lower of those in each method unless it says otherwise. That second search mostly began by drawing two metals together as the O between them made way, or by making room for a lone pair on any Sn, Sb or Ge. It had no learned potential, hops or settling, so how fast its form arises is unknown, and charge 0 wasn't started from it. A formation energy has the Fermi level at the conduction edge, counts O from ½O₂ and H from ½H₂ at rest, and has Kumagai and Oba's correction for a charge's images. A level (q/q′) is the Fermi level at which those charges tie. Levels are counted from the same method's conduction edge in the perfect cell, with its atoms at rest, so a negative one is in the gap and a positive one in the band. That edge is at Γ, from a 2×2×2 mesh. Electrons that spread over more than a quarter of the atoms are the band's, and give no value. Atoms' shares and charges, lengths and harmonic wavenumbers are r²SCAN's. A free energy adds the ideal gas and three modes for each atom that comes or goes, and no other change in the film's vibrations or edges. To see whether the glass itself had relaxed, each full shell's form was undone, with any missing O put back in the best of up to 25 holes. A form one hop away wasn't, and may include such a gain. It's the end of one of the lowest few hops, and others may end lower. A metal counts as bonded to O and to H within 2.6 and 2.35 Å for Sn and 2.5 and 2.25 Å for Zn. A bond to O is broken or made if it passes that by 0.15 Å on both sides. Coordinates are in Å from the O, the vacant site, the H or the middle of two H.", "film's_making": "The film is modelled by 6 cubic and periodic cells of 152 atoms, with no surface and no hydrogen of their own. They're fully oxidised (Sn at +4, Zn at +2), so no cation dopes them, and they have no carriers. A learned potential cooled each from a melt, at 30 K/ps from 1,900 to 700 K, at no pressure. Its cations began mixed at random, and cells so small can't show whether they would separate. r²SCAN relaxed the cells to zero pressure, though a cube keeps a shear stress, mostly of 1 to 2 GPa, and aged them: it put a vacancy (neutral, and +2) or a proton at each O, or a hydride beside each metal atom, relaxed, undid that and relaxed again, and kept forms that were over 0.04 eV lower with no O–O or metal–metal bond. A wider search can still find lower ones. A sputtered or ALD film isn't made so, and its structure may differ.", "known_errors": "A random sample of defects was repeated, across some tens of amorphous oxides of In or Sn with various other cations. At the same structures, 34 r²SCAN levels differed in VASP by 0.03 eV, and 70 formation energies by 0.05 (root mean squares; 2 and 4% of the gap). From each method's conduction edge, 136 levels lay on average 0.53 eV higher in r²SCAN than in the RPA with G₀W₀'s edge, and 0.38 higher in HSE06 (20 and 14% of G₀W₀'s gap). DD-PBE0's and HISS's differed from the RPA's by 2 and 4% of it (root mean squares), though their gaps are 19 and 23% wider. None of those was a one-electron level, or that of a hydroxyl's own search. At 16 sites in ten oxides with other cations than In, Ga and Zn, about 50% more starts were added to r²SCAN's search for a hydroxyl at −1. Fourteen kept their energy within 0.05 eV. One came out 0.09 eV higher, and one 0.74 lower, which lowers its level by about a third of r²SCAN's gap. The following tests are of the same methods in amorphous In–Ga–Zn oxides. At 34 sites r²SCAN's search was repeated with twice the effort and another seed. Of their 60 forms, 49 kept their energy within 0.05 eV. Seven came out lower, by up to 0.4 eV (about 30% of r²SCAN's gap), and four higher, by up to 0.75. Forms in five compositions were relaxed again in cells eight times as large, in r²SCAN at the lower cutoff and with no new search. Some bare vacancies then gave their electrons to the band, and fell by 0.4 to 1.5 eV (30% of r²SCAN's gap or more), so the small cell can hold forms that a film wouldn't. They were all three neutral ones whose filled level lay within 0.3 eV of the conduction edge, three of 13 from there to 0.7, and seven of nine at +1 within 0.6, but none of 13 deeper forms. With electrons kept at the defect, 39 levels moved by 0.05 eV (root mean square; 4% of that gap), and 81 formation energies by 0.06, but 20 others, in which more than five atoms move over 0.5 Å, by 0.18 (15%). Those tests were made before the hydroxyl was searched at −1. With about twice the starts its energy stayed within 0.05 eV at 17 of 24 sites, fell at six, by up to 0.3 eV (about 25% of r²SCAN's gap), and rose at one, by 0.4. A site then also starts from the whole cell's other minima, which lowered about one in eight, by a median of 0.3 eV and up to 1.2. Others may be missed by as much. In cells eight times as large, 20 forms with two electrons trapped beside one H were relaxed again too. Five of the nine whose filled level lay over r²SCAN's conduction edge or within 0.3 eV of it gave them to the band, but none of 11 deeper ones. With their electrons kept, their levels moved by 0.05 eV (root mean square; 3% of r²SCAN's gap). With the hydroxyl, 13 r²SCAN levels differed in VASP by 0.02 eV (2% of the gap), and 11 lay on average 0.57 eV over the RPA's, HSE06's 0.36 over, DD-PBE0's 0.04 under and HISS's 0.06 over (19, 12, 1 and 2% of G₀W₀'s gap). The correction for images puts its whole charge at the H, which by a model of two point charges lowers its level by about 0.02 eV.", "lab_check": "Nothing that this method gives for defects in this film has been checked against measurements. Against six measured amorphous oxides with Sn or Mg, HSE06's gaps were on average 31% too narrow, and HISS's and DD-PBE0's 12 and 15% off (root mean squares). What follows is of the same method in oxides of In, Ga and Zn alone. We found no measured thermodynamic level or formation energy of this defect in an amorphous film, so those and their trends with composition are unchecked. r²SCAN and HSE06 make H a shallow donor in crystalline ZnO, In₂O₃ and β-Ga₂O₃, as H or muonium is observed to be, while DD-PBE0 and HISS put its (+1/−1) level 0.3 eV under β-Ga₂O₃'s conduction edge. In dense amorphous InGaZnO₄ each method makes the lowest H⁺ stabler than the lowest H⁻ up to the conduction edge, in all eight cells, and in HSE06 no neutral atom was stable at any of 58 sites, as measured carriers and muons imply. A hydroxyl beside two trapped electrons, which was searched after that check, is stabler than the cell's lowest H⁺ at the edge in one of them in DD-PBE0 and HISS, and in none in r²SCAN or HSE06. With no bar set, H⁻'s filled level there (at the 50 or so sites where it stood out from the valence band) was on average 27% shallower in HSE06 than a measured state that grows with H but may be OH's, and 3 to 6% deeper in HISS and DD-PBE0. Five of hydrogen's harmonic wavenumbers in crystalline ZnO and In₂O₃ were 5.3% from measured ones in r²SCAN (root mean square, with the stretches' anharmonicity taken out), which just misses our bar of 5%. HSE06's gap of amorphous InGaZnO₄ is 21% under measured ones, and DD-PBE0's and HISS's are 8 to 9% over.", "cell": {"atoms": "Sn38 Zn19 O95", "side_Å": 12.38, "film's_density_g/cm³": 6.33}, "site": "cell 6, site 126, an O that was chosen at random, apart from its cell's others", "cell's_gap_eV": {"r²SCAN": 1.19}, "calculated_static_permittivity_in_the_correction": 14.4, "charges": [{"charge": "+1", "starting_structures": "67, of which 11 went to another place or bonding", "hydrogen_is": "a hydroxyl", "hydrogen": [{"nearest_O_Å": 1.002, "next_O_Å": 1.58, "between_those_O_Å": 2.54, "nearest_O's_metals": "Sn at 2.02 Å (6 O), Sn at 2.09 Å (6 O)", "Bader_charge_e": 0.63}], "from_the_chosen_site_Å": 2.87, "film's_change": {"furthest_move": "O by 1.06 Å", "move_over_0.5_Å": "1 O", "bonds_broken": "1 Sn–O", "bonds_made": "1 Sn–O"}, "atoms_within_3.5_Å_xyz": "H 0.00 0.00 0.00; O -0.06 -0.05 1.00; O -0.36 0.39 -1.49; Sn 0.66 1.73 1.60; Sn -0.66 -1.98 1.54; O -1.44 -2.17 -0.32; Sn -2.14 -0.69 -1.50; O 2.36 0.00 -1.38; O 0.60 2.71 -0.15; O 1.31 -2.44 0.87; Sn -0.95 2.44 -1.34; Sn 2.02 -2.16 -1.06; O -3.15 0.14 0.09; O 2.70 1.34 1.12; Sn 1.13 0.27 -3.01; O -1.27 2.14 2.30; O 1.02 -1.70 -2.86", "H's_wavenumbers_cm⁻¹": [2955, 1332, 833], "formation_energy_eV": {"r²SCAN": -1.16}, "of_which_the_images'_correction_in_r²SCAN_eV": 0.1, "a_lower_form_one_hop_away": {"hop": "the proton moves to another O", "barrier_in_r²SCAN_eV": 0.45, "formation_energy_eV": {"r²SCAN": -1.25}}, "to_add_for_a_free_energy_eV": {"for its H, against 0.05 bar of H₂": {"100 °C": 0.44, "250 °C": 0.56}}}, {"charge": "0", "searched_without": "any start from the hydroxyl beside trapped electrons, which with one electron may be a form too, and the lowest", "starting_structures": "3, of which 3 gave electrons to the conduction band", "no_form": "r²SCAN found none here, and the hybrids weren't tried."}, {"charge": "−1", "searched_as": "H⁻ on metal", "starting_structures": "45, of which 6 went to another place or bonding and 18 gave electrons to the conduction band", "hydrogen_is": "H on metal", "hydrogen": [{"nearest_O_Å": 2.153, "its_metals": "Sn at 1.68 Å (6 O)", "Bader_charge_e": -0.31}], "from_the_chosen_site_Å": 1.95, "film's_change": {"furthest_move": "O by 0.49 Å", "bonds_made": "1 Sn–O"}, "atoms_within_3.5_Å_xyz": "H 0.00 0.00 0.00; Sn 1.14 -1.05 -0.66; O -1.04 1.53 -1.10; O 0.60 -1.69 1.62; O -2.20 -1.15 0.12; O 1.85 1.20 -1.23; O -0.67 0.79 2.37; Sn -1.39 -1.08 1.98; O 0.27 -0.57 -2.63; Sn -2.77 0.35 -1.11; O 0.12 -2.76 -1.21; Sn 0.43 1.39 -2.67; O 2.89 -0.95 0.40; Sn -0.01 2.66 1.91; O 2.02 2.37 1.40", "H's_wavenumbers_cm⁻¹": [1996, 932, 614], "highest_filled_Kohn–Sham_level_with_over_8%_on_H,_where_near_or_over_the_valence_edge_eV": {"r²SCAN": -0.8}, "formation_energy_eV": {"r²SCAN": 1.67}, "of_which_the_images'_correction_in_r²SCAN_eV": 0.09, "to_add_for_a_free_energy_eV": {"for its H, against 0.05 bar of H₂": {"100 °C": 0.33, "250 °C": 0.46}}}, {"charge": "−1", "searched_as": "a hydroxyl beside two trapped electrons", "starting_structures": "131, of which 13 went to another place or bonding, 86 gave electrons to the conduction band and 2 trapped their charge elsewhere in the film", "hydrogen_is": "a hydroxyl", "hydrogen": [{"nearest_O_Å": 0.988, "next_O_Å": 1.79, "between_those_O_Å": 2.73, "nearest_O's_metals": "Sn at 2.09 Å (6 O), Sn at 2.19 Å (3 O)", "Bader_charge_e": 0.64}], "trapped_electrons": {"of_the_highest_filled_level": "Sn with 3 O has 38% (and gains 0.99 e)"}, "from_the_chosen_site_Å": 1.73, "film's_change": {"furthest_move": "Sn by 2.22 Å", "move_over_0.5_Å": "3 Sn, 1 Zn and 8 O", "bonds_broken": "7 Sn–O and 2 Zn–O", "bonds_made": "6 Sn–O and 2 Zn–O"}, "atoms_within_3.5_Å_xyz": "H 0.00 0.00 0.00; O 0.56 0.56 0.59; O -1.10 -0.37 -1.37; Sn 1.90 1.70 -0.72; O 1.38 0.38 -2.24; Sn 0.92 0.03 2.58; O -2.47 0.00 1.39; Zn -1.56 -2.22 -0.99; O -2.09 2.00 -0.32; O 0.65 -2.93 0.07; O -0.44 -1.50 2.57; Sn -3.03 0.21 -0.76; Sn -1.92 1.89 1.76; Sn -0.32 -0.07 -3.25; O 2.19 -1.49 2.08; O -0.38 1.54 2.98", "H's_wavenumbers_cm⁻¹": [3292, 1028, 702], "trapped_electrons'_Kohn–Sham_level_eV": {"r²SCAN": -0.36}, "formation_energy_eV": {"r²SCAN": 0.84}, "of_which_the_images'_correction_in_r²SCAN_eV": 0.11, "relaxed_at_+1,_in_r²SCAN_at_the_lower_cutoff": {"over_the_form_given_at_+1_eV": 1.47, "film's_furthest_atom_from_its_first_place_Å": 2.08}}], "level_(+1/−1)_from_the_conduction_edge_eV": {"r²SCAN": 1.0}, "that_level_with_each_form_at_−1_eV": {"searched as H⁻ on metal": {"r²SCAN": 1.41}, "searched as a hydroxyl beside two trapped electrons": {"r²SCAN": 1.0}}, "that_level_with_the_lower_forms_one_hop_away_eV": {"r²SCAN": 1.04}, "stable_charge_at_the_conduction_edge,_before_any_hop": {"r²SCAN": "+1"}, "those_methods_agree_on_it": true, "notes": ["At charge +1, relaxing in HSE06 led to another structure, with a move of 0.7 Å, so that has no value.", "At charge +1, the film doesn't go back once the defect is undone, but in r²SCAN stays 0.09 eV over where it began.", "HSE06's relaxation of the perfect film moved an atom by 0.7 Å, so its formation energies may include a change of the film's own.", "In the second form at −1, the film doesn't go back once the defect is undone, but in r²SCAN stays 2.08 eV over where it began."], "note_on_the_runs": "A run of rough relaxations has up to four, with the time of all and the steps of the longest.", "run_times": ["rough r²SCAN relaxations of a search, in our DFT code, 70 runs (152 to 153 atoms): 55 to 2,185 s each on 4 vCPUs (AMD EPYC, AMD EPYC 9755, Intel Xeon).", "relaxations with a learned potential, and not DFT, 2 runs (153 atoms): 4 to 7 s each on one shared H100.", "r²SCAN relaxation and single point, in our DFT code, 6 runs (152 to 153 atoms): 120 to 394 s each on 8 vCPUs (AMD EPYC, Intel Xeon).", "single points in HSE06, DD-PBE0, HISS, with the search for lower states, in our DFT code, 3 runs (153 atoms): 589 to 1,145 s each on 16 vCPUs (AMD EPYC, Intel Xeon).", "HSE06 relaxation and single point, in our DFT code, 2 runs (152 to 153 atoms): 22 to 44 s each on one H100.", "r²SCAN force constants by finite differences, in our DFT code, 3 runs (153 atoms): 270 to 407 s each on 8 vCPUs (AMD EPYC, AMD EPYC 9755).", "HSE06 relaxation and single point, in our DFT code, 2 runs (153 atoms): 576 to 620 s each on 16 vCPUs (Intel Xeon 6975P-C).", "the molecule H₂ in each method, in our DFT code (2 atoms): 115 s on 8 vCPUs (AMD EPYC 9755).", "single points in HSE06, DD-PBE0, HISS, with the search for lower states, in our DFT code (152 atoms): 38 s on one H100.", "single points in r²SCAN, HSE06, DD-PBE0, HISS, with the search for lower states, in our DFT code (152 atoms): 123 s on one H100.", "single points in HSE06, with the search for lower states, in our DFT code (152 atoms): 34 s on one H100."]}